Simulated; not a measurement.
{"title": "Diffusion of H through Ta₅N₆, as an interstitial", "series": ["H in conducting nitrides, between the sites", "Light impurities in Ta₅N₆, between the sites"], "method": "Plane-wave PAW DFT in VASP 6.6.1, in a neutral periodic cell of the ideal crystal, of fixed size, with no spin–orbit coupling. The supercells have no spin, though PBEsol tested the guest's main structures for a moment. The learned potentials PET-MAD-S 1.6 and PET-OMat-S 1.0 proposed structures and shaped the optimiser's steps, and give none of the values. r²SCAN relaxed them with quicker settings: a coarse 2×2×1 k-mesh, a smearing of 0.2 eV, a cutoff of 400 eV, and softer PAW datasets, some with fewer semicore shells. Those also gave the guest's force constants, by central differences with the host held still. Its final energies are single points at 500 eV, with the recommended or harder datasets, on a 6×6×3 mesh in the coarse mesh's density (Harris's energy), extrapolated from a smearing of 0.1 eV to none. For those each structure was given any symmetry that it had within 0.1 Å, and stretched to those datasets' lattice, which was relaxed at 800 eV. r²SCAN+rVV10, PBEsol and RPBE gave single points at those structures on the coarse mesh, stretched to each one's own lattice (for r²SCAN+rVV10 only to first order, by the pressure), and take r²SCAN's correction for the mesh and its force constants. Each relaxed its own gases and elements.", "search": "Between them the potentials found 27 forms and tried 171 paths. r²SCAN's runs on those that could matter numbered 30 for single points, 5 for relaxations and 5 for searches for saddles. Each new saddle that converged was followed down to its ends. Twenty random cases were searched again, harder and from another seed but with the same potentials. They gave no path that was over 0.02 eV (1%) lower. The guest may push out a host atom that stays near, but the crystal has no other defect. In a real film, grain boundaries are often much faster than the lattice.", "definitions": "A migration barrier is the highest saddle of the lowest path found on which the guest can travel without end in those directions, over its lowest form. Directions are on the conventional cell's three axes. The diffusivity is a lone interstitial's, from harmonic transition-state theory for each hop found, summed over the crystal's network of them. It counts only the guest's own vibrations, and leaves out the host's, tunnelling, recrossing, expansion, melting and changes of phase. The theory fails where a barrier is under a few kT, and an error of 0.1 eV is 0.75 decades at 400 °C. The activation energy and D₀ are those of the tangent to ln D against 1/kT. The permeability is the interstitials' steady flux times a film's thickness, with 1 bar of each named gas on one side and no guest on the other. It assumes a dilute solution, surfaces in equilibrium with the gases, and that no compound of the guest forms, so under a reactive gas it's only a coefficient, to be scaled down to the guest's real activity. A relaxation volume is the defect's swelling of the crystal at a fixed shape: the rise in the cell's pressure times its volume, over the bulk modulus for an even scaling of the perfect crystal. A free crystal's can differ much where the crystal is anisotropic or its atoms shift under pressure, and a small one even in sign. The strain energy is roughly what the even swelling would release, and hasn't been taken off.", "known_errors": "The main method was set against measurements of hydrogen in compounds: 1 of its activation energies was off by 22% (0.10 eV too high). That had too few cases for a verdict. Any other quantity here is unchecked. In tests, a still finer mesh moved barriers by up to 0.04 eV (3%) in eight cases, harder datasets at 600 eV by up to 0.01 eV (1%) in six, and a self-consistent density by as much in five. The fine mesh's own correction can be 0.2 eV (about 10%), so the path that the coarse one chose may not be quite the lowest. The cell's size wasn't tested. Relaxation volumes come from the coarse mesh, and were up to 12% off for five interstitials, and probably about 20% for copper's vacancy, though one doubtful test gave 50%. A hop that seemed to lie well under the highest had only one single point, which can miss its top.", "doubts": ["Some of these results are doubtful; see the notes after them."], "host": {"name": "Ta₅N₆", "structure": "Nb₅N₆ type, with ordered metal vacancies", "space_group": "P6_3/mcm (193)", "r²SCAN lattice constants, Å": [5.192, 5.192, 10.434], "r²SCAN bulk modulus, under a uniform stretch with no relaxation, GPa": 341, "supercell": "176 sites, about 10 Å or more from their images", "formation energy, eV per atom": {"r²SCAN": -1.28, "r²SCAN+rVV10": -1.35, "PBEsol": -1.3, "RPBE": -0.93}, "r²SCAN mean Bader charges, e": {"Ta": 1.99, "N": -1.66}}, "traps": "In r²SCAN, the N vacancy binds this guest by 1.12 eV. With vacancies in equilibrium, r²SCAN has at most about 10^-3 of the guests as interstitials at 400 °C. So a measured diffusivity would be that much lower, unless the guest moves faster with vacancies, which wasn't calculated. Such traps lower the effective diffusivity, but not the steady permeation by interstitials.", "values": {"migration barrier along [0 0 1], eV": {"static": {"r²SCAN": 1.81, "r²SCAN+rVV10": 1.81, "PBEsol": 1.31, "RPBE": 1.52}, "with zero-point energies": {"r²SCAN": 1.64, "r²SCAN+rVV10": 1.63, "PBEsol": 1.13, "RPBE": 1.35}}, "migration barrier in all three dimensions, eV": {"static": {"r²SCAN": 2.83, "r²SCAN+rVV10": 2.88, "PBEsol": 2.61, "RPBE": 2.56}, "with zero-point energies": {"r²SCAN": 2.78, "r²SCAN+rVV10": 2.84, "PBEsol": 2.56, "RPBE": 2.51}}, "agreement": "r²SCAN, r²SCAN+rVV10, PBEsol and RPBE put the lowest static barrier from 1.31 to 1.81 eV, a spread of 28% of r²SCAN's value.", "diffusivity in the fastest direction": {"direction, in r²SCAN at 400 °C": "along [0 0 1]", "log₁₀ D, with D in m²/s": {"100 °C": {"r²SCAN": -28.4, "r²SCAN+rVV10": -28.4, "PBEsol": -21.6, "RPBE": -24.5}, "400 °C": {"r²SCAN": -18.3, "r²SCAN+rVV10": -18.3, "PBEsol": -14.5, "RPBE": -16.2}, "800 °C": {"r²SCAN": -13.6, "r²SCAN+rVV10": -13.6, "PBEsol": -11.2, "RPBE": -12.2}}, "activation energy at 400 °C, eV": {"r²SCAN": 1.69, "r²SCAN+rVV10": 1.68, "PBEsol": 1.18, "RPBE": 1.4}, "log₁₀ D₀ at 400 °C, with D₀ in m²/s": {"r²SCAN": -5.7, "r²SCAN+rVV10": -5.7, "PBEsol": -5.7, "RPBE": -5.7}}, "diffusivity in the slowest direction": {"direction, in r²SCAN at 400 °C": "within the (0 0 1) plane", "log₁₀ D, with D in m²/s": {"100 °C": {"r²SCAN": -43.7, "r²SCAN+rVV10": -44.5, "PBEsol": -40.7, "RPBE": -40.1}, "400 °C": {"r²SCAN": -26.8, "r²SCAN+rVV10": -27.2, "PBEsol": -25.1, "RPBE": -24.8}, "800 °C": {"r²SCAN": -18.9, "r²SCAN+rVV10": -19.2, "PBEsol": -17.9, "RPBE": -17.7}}, "activation energy at 400 °C, eV": {"r²SCAN": 2.81, "r²SCAN+rVV10": 2.87, "PBEsol": 2.59, "RPBE": 2.54}, "log₁₀ D₀ at 400 °C, with D₀ in m²/s": {"r²SCAN": -5.7, "r²SCAN+rVV10": -5.7, "PBEsol": -5.7, "RPBE": -5.7}}, "r²SCAN's diffusivity of deuterium over that of H": {"100 °C": 0.2, "400 °C": 0.39, "800 °C": 0.53}, "log₁₀ of the permeability in the fastest direction, in atoms m⁻¹ s⁻¹": {"under H₂": {"100 °C": {"r²SCAN": -13.5, "r²SCAN+rVV10": -12.8, "PBEsol": -7.6, "RPBE": -13.0}, "400 °C": {"r²SCAN": 1.1, "r²SCAN+rVV10": 1.5, "PBEsol": 4.4, "RPBE": 1.4}, "800 °C": {"r²SCAN": 7.9, "r²SCAN+rVV10": 8.2, "PBEsol": 9.9, "RPBE": 8.1}}}}, "the lowest form, in r²SCAN": {"form": "The guest lies 1.72 Å from the nearest site, which is one of N. Site with no atom of its own within 0.7 Å: N (1.7 Å from the guest). An atom of N (1.0 Å from the guest) lies off the sites, or shares one.", "guest's nearest atoms' distances, Å": {"N": [1.02]}, "guest's Bader charge, e": 0.43, "guest's Bader volume, Å³": 2.2, "quanta of the guest's vibrations, meV": [135, 137, 405], "relaxation volume, Å³": 1.9, "strain energy of the fixed cell, eV": 0.0, "atoms around the guest (x y z from it, Å)": "N -0.83 0.00 0.60; N 1.26 1.58 0.93; N 1.26 -1.58 0.93; N -0.58 1.56 -1.62; N -0.58 -1.56 -1.62; N 2.10 0.00 -1.60; Ta -2.27 1.39 -0.22; Ta -2.27 -1.39 -0.22; Ta -0.47 1.48 2.22; Ta -0.47 -1.48 2.22; Ta 2.03 0.00 2.28; Ta 0.32 3.02 -0.37; Ta 0.32 -3.02 -0.37; Ta -1.35 0.00 -2.95; Ta 2.94 1.52 -0.35; Ta 2.94 -1.52 -0.35; N -1.35 2.97 0.91; N -1.35 -2.97 0.91; N -3.08 0.00 -1.61; Ta 1.17 1.46 -2.96; Ta 1.17 -1.46 -2.96"}, "the highest saddle for travel along [0 0 1], in r²SCAN": {"on a hop in which": "the guest moves 2.29 Å", "form": "The guest lies 1.43 Å from the nearest site, which is one of N.", "guest's nearest atoms' distances, Å": {"N": [1.42]}, "guest's Bader charge, e": -0.06, "guest's Bader volume, Å³": 3.1, "quanta of the guest's vibrations across the path, meV": [142, 186], "relaxation volume, Å³": 1.5, "strain energy of the fixed cell, eV": 0.0, "atoms around the guest (x y z from it, Å)": "N 0.70 1.20 -0.30; Ta 1.54 -0.34 1.13; Ta -1.06 1.16 1.13; N 0.73 -1.89 -0.26; N -2.00 -0.31 -0.26; Ta -1.02 -1.77 1.09; N 0.69 1.19 2.41; N 0.70 -1.85 2.43; N -1.95 -0.32 2.43; Ta 2.45 1.19 -1.55; Ta -0.19 2.72 -1.55; N 1.59 -0.33 -2.79; N -1.08 1.22 -2.79; N 3.23 -0.32 -0.24; N -1.89 2.64 -0.24; Ta 1.56 2.71 1.08; Ta 2.44 -1.82 -1.53; Ta -2.80 1.20 -1.53"}, "the highest saddle for travel in all three dimensions, in r²SCAN": {"on a hop in which": "the guest moves 3.54 Å", "form": "The guest lies 0.92 Å from the nearest site, which is one of N.", "guest's nearest atoms' distances, Å": {"N": [1.04]}, "guest's Bader charge, e": 0.22, "guest's Bader volume, Å³": 1.7, "quanta of the guest's vibrations across the path, meV": [224, 359], "relaxation volume, Å³": 4.4, "strain energy of the fixed cell, eV": 0.01, "atoms around the guest (x y z from it, Å)": "N 0.14 1.02 0.12; Ta 1.18 -0.58 -1.34; Ta -0.87 -0.71 1.55; N 0.23 -1.98 0.10; Ta -1.60 0.95 -1.28; N -2.36 -0.57 0.07; N 0.19 0.91 -2.59; Ta -1.49 -2.10 -1.23; N 2.83 -0.63 0.09; Ta 1.11 2.38 -1.26; N 1.02 -0.65 2.67; Ta -0.71 2.47 1.43; Ta 1.90 -2.07 1.39; N -1.52 0.90 2.68; N 0.23 -2.07 -2.60; N -2.38 2.45 0.10"}, "path": {"about": "These hops can be repeated without end, with any steps between forms that differ by under 0.35 Å, which are taken to have no barrier and aren't listed. Energies here are r²SCAN's with the quicker settings, which can be 0.1 eV or more off, over form A, which is the lowest. A form with no energy wasn't fully relaxed in DFT, and its shape may be a learned potential's.", "forms": {"A": {"energy, eV": 0.0, "form": "The guest lies 1.72 Å from the nearest site, which is one of N. Site with no atom of its own within 0.7 Å: N (1.7 Å from the guest). An atom of N (1.0 Å from the guest) lies off the sites, or shares one.", "guest's nearest atoms' distances, Å": {"N": [1.02]}}, "B": {"energy, eV": 0.9, "form": "The guest lies 1.68 Å from the nearest site, which is one of Ta.", "guest's nearest atoms' distances, Å": {"Ta": [1.74, 1.74, 1.74], "N": [2.25, 2.25, 2.25, 2.25, 2.25, 2.25]}}}, "hops": [{"from": "A", "to": "B", "in which": "the guest moves 2.29 Å", "top, eV": 1.67}, {"from": "B", "to": "A", "in which": "the guest moves 2.29 Å", "top, eV": 1.67}, {"from": "A", "to": "A", "in which": "the guest moves 0.76 Å, an atom of N moves 0.73 Å and an atom of N moves 0.73 Å", "top, eV": 1.46}]}, "notes_on_the_results": {"doubts": ["In r²SCAN, vacancies of all its elements, in the crystal's own proportions, cost only 0.01 eV each. So the real crystal is probably full of them, and the ideal one may describe it poorly."]}, "run_times": ["a perfect crystal, relaxed in r²SCAN in VASP, 3 runs (1 to 22 atoms): 60 to 2,534 s each on 32 vCPUs (AMD EPYC).", "a perfect crystal, relaxed in PBEsol in VASP, 2 runs (1 to 22 atoms): 65 to 674 s each on 32 vCPUs (AMD EPYC, Intel Xeon).", "a perfect crystal, relaxed in RPBE in VASP, 2 runs (1 to 22 atoms): 53 to 767 s each on 32 vCPUs (AMD EPYC, Intel Xeon).", "a perfect crystal, relaxed in r²SCAN+rVV10 in VASP, 2 runs (1 to 22 atoms): 73 to 1,113 s each on 32 vCPUs (AMD EPYC).", "a reference gas, relaxed in r²SCAN in VASP, with its vibrations, 2 runs (2 atoms): 197 to 351 s each on 16 vCPUs (AMD EPYC).", "a reference gas, relaxed in PBEsol in VASP, with its vibrations, 2 runs (2 atoms): 131 to 195 s each on 16 vCPUs (AMD EPYC).", "a reference gas, relaxed in RPBE in VASP, with its vibrations, 2 runs (2 atoms): 90 to 185 s each on 16 vCPUs (AMD EPYC).", "a reference gas, relaxed in r²SCAN+rVV10 in VASP, with its vibrations, 2 runs (2 atoms): 550 to 1,448 s each on 16 vCPUs (AMD EPYC).", "single points in r²SCAN and r²SCAN+rVV10 in VASP, with Bader charges by critic2, and r²SCAN's levels on the fine mesh, 6 runs (176 to 177 atoms): 5,365 to 15,785 s each on 32 vCPUs (AMD EPYC, Intel Xeon).", "a PBEsol single point in VASP, on the coarse mesh, 6 runs (176 to 177 atoms): 935 to 1,206 s each on 16 vCPUs (AMD EPYC, Intel Xeon).", "a RPBE single point in VASP, on the coarse mesh, 6 runs (176 to 177 atoms): 991 to 1,591 s each on 16 vCPUs (AMD EPYC, Intel Xeon).", "a search for forms and paths with the learned potential PET-MAD-S 1.6, which only proposes structures (177 atoms): 3,494 s on 8 vCPUs (AMD EPYC).", "a search for forms and paths with the learned potential PET-OMat-S 1.0, which only proposes structures (177 atoms): 2,521 s on 8 vCPUs (AMD EPYC).", "the choice of the next runs, with any further paths from the learned potential PET-MAD-S 1.6, 5 runs: 2 to 3 s each on 4 vCPUs (AMD EPYC, Intel Xeon).", "a r²SCAN single point in VASP, to screen a proposed structure, 30 runs (177 atoms): 757 to 1,710 s each on 16 vCPUs (AMD EPYC, Intel Xeon).", "a r²SCAN relaxation in VASP, with the guest's force constants, 5 runs (177 atoms): 2,303 to 4,889 s each on 32 vCPUs (AMD EPYC, Intel Xeon).", "a r²SCAN search for a saddle in VASP, with the guest's force constants and a descent to its ends, 4 runs (177 atoms): 4,139 to 18,579 s each on 32 vCPUs (AMD EPYC).", "a r²SCAN search for a saddle in VASP, from an elastic band, with the guest's force constants and a descent to its ends (177 atoms): 10,274 s on 32 vCPUs (AMD EPYC).", "PBEsol single points in VASP, with and without spin, 2 runs (177 atoms): 2,250 to 2,830 s each on 16 vCPUs (AMD EPYC)."]}